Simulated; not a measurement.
{"formula": "Ni2PdSe4", "space_group": "P-1", "property": "band gap", "method": {"name": "HSE06, without phonons or spin–orbit coupling", "program": "dft", "known_error": "In our tests HSE06 closed several narrow gaps, of up to 0.3 eV, and an optical one of 0.75 eV. A zero can also be false where the real crystal has a lower symmetry."}, "notes": ["The calculation keeps the crystal's symmetry, so it could miss a gap that needs orbitals or charges to order, or atoms to pair."], "values": {"band_gap_eV": 0.0}, "structure": {"cell": {"a": 3.921, "b": 5.986, "c": 6.141, "alpha": 65.45, "beta": 78.53, "gamma": 84.56}, "sites": [["Ni", "2i", 0.3611, 0.3135, 0.4505], ["Pd", "1a", 0, 0, 0], ["Se", "2i", 0.0989, 0.4632, 0.7406], ["Se", "2i", 0.4233, 0.0433, 0.2555]], "relaxed_in": "r²SCAN", "starting_structure": "a calculated one from the Alexandria database"}, "ground_state": {"method": "r²SCAN", "program": "dft", "energy_above_hull_meV_per_atom": 39, "band_gap_eV": 0.0, "magnetic_order": "none"}, "run_times": {"this_property": ["HSE06 single point with band energies (7 atoms, 112 k-points, bands at 11 k-points): 25 s on 16 vCPUs (AMD EPYC).", "HSE06 single point (7 atoms, 112 k-points): 21 s on 16 vCPUs (AMD EPYC).", "Together these used 12 vCPU-minutes."]}}